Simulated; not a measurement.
{"formula": "Sc2IrPdIn4", "space_group": "Amm2", "property": "orbital make-up of the electronic states", "method": {"name": "r²SCAN, with Löwdin's projections of the states", "program": "our DFT code", "known_error": "In our tests on 61 crystals, our DFT code and VASP agreed within 0.05 eV on a centre and 1 point on a share nine times in ten, but another choice of orbitals often changes a share by 10 to 60% of itself, and typically moves a centre by 0.1 eV, or by 0.3 for an early metal's d and 0.7 for a metal's p."}, "notes": ["Our DFT code projects the states on free atoms' orbitals, made orthogonal by Löwdin's method, and our own script averages over energy, so counts and shares are approximate.", "A shell's centre is the mean energy of the middle 80% of its filled states, over all its element's atoms, and its marks are the means around their 10% and 90% points. Its count includes its share of the bonds, so a formally empty shell has one too.", "Energies are from the Fermi level, and states are counted down to −12 eV, or −17 for Sc 3d, In 5s and In 5p. A shell may have gaps between its marks, so its centre is a mean and needn't be a level. Weight in a distant band can pull a mark far out, and the centre too.", "Densities of states are of both spins, and are converged to about 5%, except beside narrow peaks and in dips. Those at the Fermi level are averaged over about 0.1 eV, so beside a steep edge they take in its tail.", "The rest of the states lies in shells that aren't named, such as most elements' outer s, or in no orbital, as between the atoms. Most metals' empty p shells aren't projected on, so their neighbours' counts and shares take in part of that weight.", "The d shell of Sc is wide enough to take in part of the neighbours' states, so its weight in the filled states and at the Fermi level can be too high.", "These states are calculated without spin–orbit coupling, which would split In 5p and Ir 5d."], "structure": {"cell": {"a": 7.748, "b": 4.206, "c": 10.058}, "sites": [["Sc", "2a", 0, 0, 0], ["Sc", "2b", 0.5, 0, 0.1462], ["Ir", "2a", 0, 0, 0.3001], ["Pd", "2b", 0.5, 0, 0.8591], ["In", "4c", 0.201, 0, 0.7153], ["In", "4c", 0.2996, 0, 0.4398]], "relaxed_in": "r²SCAN", "starting_structure": "a calculated one from the Open Quantum Materials Database"}, "values": {"filled_shells": {"Sc 3d": {"electrons_per_atom": 1.7, "centre_eV": -1.88, "lower_mark_eV": -5.3, "upper_mark_eV": -0.2}, "Ir 5d": {"electrons_per_atom": 8.2, "centre_eV": -2.53, "lower_mark_eV": -4.1, "upper_mark_eV": -1.2}, "Pd 4d": {"electrons_per_atom": 9.3, "centre_eV": -3.6, "lower_mark_eV": -4.7, "upper_mark_eV": -2.4}, "In 5s": {"electrons_per_atom": 1.1, "centre_eV": -6.18, "lower_mark_eV": -8.7, "upper_mark_eV": -1.9}, "In 5p": {"electrons_per_atom": 2.3, "centre_eV": -3.16, "lower_mark_eV": -7.0, "upper_mark_eV": -0.5}}, "states_at_the_fermi_level_per_eV_per_atom": 0.51, "mean_states_per_eV_per_atom_in_ranges_from_the_fermi_level": {"−1.5 to 0 eV": 0.54, "−0.3 to 0 eV": 0.56, "0 to 0.3 eV": 0.49, "0 to 1.5 eV": 0.64}, "shares_at_the_fermi_level_percent": {"Sc 3d": 41, "In 5p": 36, "Ir 5d": 9, "Pd 4d": 4, "In 5s": 3, "the rest": 7}, "states_at_the_fermi_level_per_eV_per_atom_of_its_element": {"Sc 3d": 0.84, "Ir 5d": 0.36, "Pd 4d": 0.15, "In 5s": 0.034, "In 5p": 0.36}}, "ground_state": {"method": "r²SCAN", "program": "our DFT code", "energy_above_hull_meV_per_atom": 58, "magnetic_order": "none"}, "notes_on_the_results": {"notes": ["Within 1.5 eV of the Fermi level the density of states, per eV and atom and averaged over about 0.1 eV, is highest (1.27) at +1.35 eV. Within 1.5 eV of the Fermi level it is lowest (0.40) at +0.80 eV."]}, "run_times": {"this_property": ["Our DFT code, r²SCAN single point with density of states (8 atoms, 405 k-points, 2,601-point k-mesh for the density of states): 29 s on 16 vCPUs (AMD EPYC)."]}}